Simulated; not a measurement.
{"material": "P6/mmm TaB₂(0001) on Fdd2 PdF₄(100)", "family": "metals on semiconductors and insulators", "design": {"substrate": "PdF4", "film": "TaB2", "fit": 1}, "method": "One abrupt interface between two stoichiometric slabs in vacuum, at 0 K, with the film strained to the substrate. Indices are on the axes of each space group's standard setting. Each crystal was relaxed beforehand in r²SCAN+rVV10 in VASP. The learned potential PET-MAD ranked its faces and endings, and with D3 chose the arrangement, and but for magnetic metals and some other magnets set the film's thinning and inner displacements and each slab's far face, which DFT holds as they are. r²SCAN+rVV10 in our DFT code (PAW, 480 eV, dipole correction) relaxed up to 6 Å on each side of the interface, and the same atoms of each slab alone, for up to three pairs of endings. The values are those of the pair with the highest work of separation less the cost of its two cuts, which is the potential's less what the bare slabs gain in DFT. That pair's bare substrate is then looked up in a table, made once beforehand, of the slabs that this library's calculations relaxed for the same cut of that face. The lowest in the same cell and on the same k-mesh is taken, unless one on another mesh, or in a smaller cell that tiles this one, is clearly lower. Any with more paired anions is passed over. The table's slab is run as it stands, in this cell and on this k-mesh, and here it's 0.29 J/m² lower than the search's own. So the work of separation, the substrate's bare levels and the dipole are that slab's. The bare film is the search's own, and may not be its lowest. The field that carries the joined cell's band edges to the interface is still fitted with the search's own slab. Band edges are those of the unstrained bulk crystals in HSE06, plus any spin–orbit shift, lined up by the atoms' potentials in each slab's middle, and followed to the interface along any field there. The spin–orbit shifts of PdF₄ are from r²SCAN in VASP.", "check_against_measurements": {"summary": "The barriers were compared with published measurements on 249 pairs, whatever face was measured and with a pair's two barriers related by its measured gap, and were 0.45 eV off for electrons and 0.53 for holes (root mean square), with the largest misses on wide gaps. Their differences between two substrates under one metal beat predicting none, though for electrons only narrowly without the gaps of over 5 eV, but those between two metals on one substrate didn't: they were 0.44 eV off against 0.38, though 70% of those measured at 0.2 eV or more had the right sign. The works were compared with those of 62 pairs, mostly from liquid drops on ceramics or glass and then raised by 28% (the median by which the solid metals' calculated surface energies exceed their liquids' measured surface tensions), and were 0.76 J/m² too high on average, most of all on nitrides, SiC and diamond, and their differences were worse than predicting none (1.04 against 0.54 J/m²). The dipole is unchecked. Where two metals' barriers were calculated to differ by 0.65 eV or more, the measured difference was typically a third of that, so a ranking of metals is the calculation's, and may not hold in real contacts. The 25 electron barriers that were calculated at 0.6 eV or less, with 1.5 eV or more for holes, were 0.5 eV too low on average. About a fifth of the library was added after this comparison: most of its magnets, ordered alloys and semimetals, every crystal of over 24 atoms, and those with Pr, Nd or a noble gas. Eleven electron barriers with those metals, seven of them Cr's, were then 0.77 eV off, or 0.43 without Cr on BN, which was 2.2 eV too low. Three more were stopped unfinished.", "properties": {"electron barrier": {"bar": "missed, with an error in a change of substrate of 0.63 eV, against a bar of 0.40 and 1.31 for predicting no change", "least_change_taken_as_resolved": "0.65 eV"}, "hole barrier": {"bar": "missed, with an error in a change of substrate of 0.80 eV, against a bar of 0.40 and 1.71 for predicting no change", "least_change_taken_as_resolved": "0.8 eV"}}, "failed": {"a barrier's change between two metals on one substrate": "an error of 0.44 eV, against a bar of 0.40 and 0.38 for predicting no change", "work of separation": "an error in a change of 1.04 J/m², against a bar of 0.45 and 0.54 for predicting no change"}}, "known_limit": "Against measurements of liquid metals on crystals with a gap, this method's works of separation did worse than predicting no change. They are those of ideal, clean faces, and can be many times the measured ones, above all on diamond, SiC and nitrides.", "warnings": ["Nothing tests how far the two crystals would react in time, or whether this interface could be grown. Other faces, endings or oxygen contents can give very different values."], "caution": "Some of these results are doubtful; see the notes after them.", "substrate": {"formula": "PdF4", "space_group": "Fdd2", "lattice_lengths_A": [9.1, 9.437, 5.586], "face": "(100)", "cells_in_the_ending": 1, "outer_planes_before_relaxing": "F₂, Pd at 1.2 Å, F₄ at 2.4 Å (the cut goes through a plane of F₄, and leaves it partly filled, with F₂)", "on_the_relaxed_bare_face": "each element's outermost atom lies at a depth of 0.0 Å for F and 1.3 Å for Pd", "hse06_gap_eV": 2.95, "r2scan_rvv10_gap_without_spin_orbit_coupling_eV": 1.27, "spin_orbit_coupling_included": true, "bare_ionisation_energy_eV": 12.15, "bare_electron_affinity_eV": 9.2}, "film": {"formula": "TaB2", "space_group": "P6/mmm", "lattice_lengths_A": [3.082, 3.082, 3.31], "face": "(0001)", "cells_in_the_ending": 1, "outer_planes_before_relaxing": "Ta, B₂ at 1.7 Å", "on_the_relaxed_bare_face": "each element's outermost atom lies at a depth of 0.0 Å for Ta and 1.4 Å for B", "note": "The lattice lengths are the unstrained crystal's, and the bare levels the strained film's.", "bare_work_function_eV": 4.88}, "fit": "3 cells of TaB₂(0001) on 1 of PdF₄(100), with [01-10] along [01-1], in 26.4 Å² and 86 atoms; the film is strained by +4.7% and +2.1% in the plane and −1.9% along its normal", "values": {"electron_barrier_eV": 1.5, "hole_barrier_eV": 1.45, "work_of_separation_J_per_m2": 6.35, "shortest_distance_across_A": 1.88, "interface_dipole_eV": -5.82}, "standard_errors": {}, "definitions": {"electron_barrier_eV": "The substrate's conduction edge less the Fermi level.", "hole_barrier_eV": "The Fermi level less the substrate's valence edge.", "work_of_separation_J_per_m2": "The energy to part the interface into two relaxed slabs, with the film still strained.", "shortest_distance_across_A": "The shortest distance between an atom of the substrate and one of the film.", "interface_dipole_eV": "How far joining raises the film's levels against the substrate's, from where a common vacuum level puts them."}, "search": ["the learned potential PET-MAD, with D3's dispersion, relaxed 32 placings of 2 pairs of endings, and has a work of separation of 6.92 J/m² for this one, against its own bare slabs", "PdF₄ ends, before relaxing and in one cell of its face, in F₂, Pd at 1.2 Å, F₄ at 2.4 Å (the cut goes through a plane of F₄, and leaves it partly filled, with F₂)", "TaB₂ ends, before relaxing and in one cell of its face, in Ta, B₂ at 1.7 Å"], "other_endings": [], "bonding": "shortest distance across 1.88 Å (Ta–F, the film's atom first); contacts within 1.17 times their covalent radii and 0.7 Å of both atoms' shortest: Ta–F 22.8 per nm² at 1.88–2.40 Å, Ta–Pd 7.6 per nm² at 2.51–2.55 Å", "structure": {"cell_A": [[5.483, 0.0, 0.0], [2.638, 4.807, 0.0], [0.0, 0.0, 50.4]], "symbols": "F F Pd F F F F Pd F F F F Pd F F F F Pd F F F F Pd F F F F Pd F F F F Pd F F F F Pd F F F F Pd F F F F Pd F F B B Ta B B Ta B B Ta B B Ta B B Ta B B Ta B B Ta B B Ta B B Ta B B Ta B B Ta B B Ta", "substrate_atoms": 50, "positions_from_the_learned_potential_A": [[3.43, 1.44, 7.43], [4.72, 3.71, 7.77], [4.27, 2.28, 8.83], [4.05, 0.61, 9.93], [2.72, 3.0, 9.51], [1.33, 0.6, 10.09], [5.39, 3.05, 10.28], [2.7, 0.01, 11.18], [6.82, 4.04, 12.29], [2.75, 1.61, 12.11], [5.5, 1.57, 12.44], [4.07, 4.04, 12.43], [5.44, 0.07, 13.5], [2.62, 3.17, 14.56], [4.08, 0.74, 14.57], [5.4, 3.14, 14.72], [1.3, 0.77, 14.72], [6.76, 2.48, 15.78], [2.76, 1.63, 16.84], [6.83, 3.99, 16.84], [4.09, 3.99, 16.99], [5.5, 1.63, 16.99], [4.02, 2.48, 18.05], [4.04, 0.77, 19.11], [2.66, 3.14, 19.12], [1.34, 0.74, 19.27], [5.36, 3.17, 19.27], [2.7, 0.07, 20.33], [6.82, 4.03, 21.39], [2.77, 1.59, 21.39], [5.51, 1.59, 21.54], [4.08, 4.03, 21.54], [5.44, 0.07, 22.6], [2.62, 3.17, 23.66], [4.08, 0.74, 23.67], [5.4, 3.14, 23.82], [1.3, 0.77, 23.82], [6.75, 2.48, 24.87], [2.72, 1.62, 25.96], [6.82, 3.97, 25.95], [4.09, 4.03, 26.24], [5.49, 1.62, 26.09], [4.03, 2.42, 27.17], [3.91, 0.76, 28.21], [2.67, 3.05, 28.27], [5.55, 0.18, 29.97], [5.34, 3.13, 28.37], [2.61, 0.03, 29.69], [1.62, 2.55, 30.45], [4.34, 2.33, 30.44], [4.8, 4.8, 42.97], [1.2, 1.61, 42.97], [3.03, 1.6, 41.39], [2.16, 0.0, 39.79], [1.2, 1.61, 39.79], [3.03, 1.61, 38.18], [2.16, 0.0, 36.56], [1.2, 1.61, 36.56], [3.04, 1.61, 34.93], [4.8, 4.8, 33.37], [1.2, 1.61, 33.32], [2.99, 1.54, 31.76], [2.09, 3.2, 42.97], [3.98, 0.01, 42.97], [0.33, 0.0, 41.39], [2.09, 3.21, 39.79], [3.98, 0.01, 39.79], [0.33, 0.01, 38.18], [2.09, 3.21, 36.56], [3.98, 0.01, 36.56], [0.32, 0.01, 34.95], [2.09, 3.21, 33.3], [3.99, 0.01, 33.33], [0.39, 0.0, 31.8], [4.87, 1.6, 42.97], [3.91, 3.22, 42.97], [5.74, 3.21, 41.39], [4.87, 1.6, 39.79], [3.91, 3.21, 39.79], [5.74, 3.21, 38.18], [4.86, 1.61, 36.56], [3.91, 3.21, 36.56], [5.75, 3.2, 34.93], [4.87, 1.6, 33.29], [3.91, 3.21, 33.32], [5.7, 3.28, 31.76]], "relaxed_positions_A": [[3.43, 1.44, 7.43], [4.72, 3.71, 7.77], [4.27, 2.28, 8.83], [4.05, 0.61, 9.93], [2.72, 3.0, 9.51], [1.33, 0.6, 10.09], [5.39, 3.05, 10.28], [2.7, 0.01, 11.18], [6.82, 4.04, 12.29], [2.75, 1.61, 12.11], [5.5, 1.57, 12.44], [4.07, 4.04, 12.43], [5.44, 0.07, 13.5], [2.62, 3.17, 14.56], [4.08, 0.74, 14.57], [5.4, 3.14, 14.72], [1.3, 0.77, 14.72], [6.76, 2.48, 15.78], [2.76, 1.63, 16.84], [6.83, 3.99, 16.84], [4.09, 3.99, 16.99], [5.5, 1.63, 16.99], [4.02, 2.48, 18.05], [4.04, 0.77, 19.11], [2.66, 3.14, 19.12], [1.34, 0.74, 19.27], [5.36, 3.17, 19.27], [2.7, 0.07, 20.33], [6.82, 4.03, 21.39], [2.77, 1.59, 21.39], [5.51, 1.59, 21.54], [4.08, 4.03, 21.54], [5.44, 0.07, 22.6], [2.62, 3.17, 23.66], [4.08, 0.74, 23.67], [5.4, 3.14, 23.82], [1.3, 0.77, 23.82], [6.76, 2.48, 24.87], [2.74, 1.64, 25.95], [6.84, 3.98, 25.94], [4.12, 4.02, 26.15], [5.5, 1.63, 26.09], [4.03, 2.46, 27.15], [3.87, 0.81, 28.22], [2.69, 3.14, 28.24], [5.76, 0.47, 29.9], [5.35, 3.2, 28.33], [2.69, 0.06, 29.81], [2.06, 2.99, 30.57], [4.5, 2.32, 30.46], [4.92, 4.8, 42.94], [1.32, 1.6, 42.93], [3.16, 1.6, 41.35], [2.28, -0.01, 39.75], [1.33, 1.6, 39.75], [3.16, 1.6, 38.15], [2.28, -0.0, 36.52], [1.33, 1.6, 36.52], [3.16, 1.6, 34.9], [4.92, 4.8, 33.32], [1.32, 1.61, 33.27], [3.13, 1.56, 31.77], [2.21, 3.19, 42.94], [4.1, 0.0, 42.93], [0.45, -0.01, 41.35], [2.21, 3.2, 39.75], [4.1, 0.0, 39.75], [0.45, -0.0, 38.15], [2.21, 3.2, 36.52], [4.1, 0.0, 36.52], [0.45, 0.01, 34.92], [2.21, 3.21, 33.29], [4.13, 0.0, 33.29], [0.54, -0.02, 31.7], [4.99, 1.59, 42.94], [4.03, 3.21, 42.93], [5.86, 3.2, 41.35], [4.99, 1.6, 39.75], [4.03, 3.21, 39.75], [5.87, 3.2, 38.15], [4.99, 1.6, 36.52], [4.04, 3.21, 36.52], [5.87, 3.2, 34.9], [5.0, 1.59, 33.23], [4.02, 3.21, 33.3], [5.82, 3.3, 31.76]], "largest_force_eV_per_A": 0.062}, "notes_on_the_results": {"warnings": ["Alone, the slab of PdF₄ has states deep in its gap, as a face that isn't fully reconstructed does. Its bare levels, the dipole and the work may therefore be far from a real surface's, and so may the line-up where the crystals hardly bond.", "The joined cell has rearranged, moving an atom of F in PdF₄ by 3.9 Å, and another search could end elsewhere.", "The crystals have begun to react or mix, and the values include that. These atoms have lost at least half of their shortest bonds to their own crystal, and are bonded to the other: 3 F of PdF₄ (from Pd to Ta) and 1 Pd of PdF₄ (from F to Ta).", "Alone, the slab of PdF₄ has rearranged, moving an atom of F by 2.0 Å. Its bare levels are that slab's, and the work is measured against it.", "The calculated cell of PdF₄ differs in shape from its measured one by over 5%, so the fit and the strains may not be the real crystal's.", "The method joins the film to the table's slab again only where under 0.5 J/m² of work is left, so this joined cell is the search's own, and may not be the lowest. A lower one would have a higher work, and could have another line-up and dipole.", "The comparison with measurements had each search's own bare slabs and joined cell, so it doesn't test a work that is found this way."]}, "run_times": ["structure search with the learned potential PET-MAD and D3 (86 atoms): 261 s on 16 vCPUs (AMD EPYC).", "r²SCAN+rVV10 potentials and edges of a bulk crystal in our DFT code (10 atoms): 9 s on 16 vCPUs (AMD EPYC).", "HSE06 band edges of a bulk crystal in our DFT code (10 atoms): 19 s on 16 vCPUs (Intel Xeon).", "r²SCAN+rVV10 relaxation of a slab in our DFT code, 3 runs (36 to 86 atoms): 56 to 676 s each on 16 vCPUs (AMD EPYC).", "r²SCAN+rVV10 single point of a slab in our DFT code, 3 runs (36 to 86 atoms): 26 to 345 s each on 16 vCPUs (AMD EPYC).", "r²SCAN+rVV10 single point of the table's slab in our DFT code (50 atoms): 72 s on 16 vCPUs (AMD EPYC).", "HSE06 band edges of PdF₄, at listed points and over the zone, in our DFT code (10 atoms): 19 s on 16 vCPUs (Intel Xeon)."]}